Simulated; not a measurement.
{"formula": "BaPtZn", "space_group": "P6_3/mmc", "property": "orbital make-up of the electronic states", "method": {"name": "r²SCAN, with Löwdin's projections of the states", "program": "our DFT code", "known_error": "In our tests on 61 crystals, our DFT code and VASP agreed within 0.05 eV on a centre and 1 point on a share nine times in ten, but another choice of orbitals often changes a share by 10 to 60% of itself, and typically moves a centre by 0.1 eV, or by 0.3 for an early metal's d and 0.7 for a metal's p."}, "notes": ["Our DFT code projects the states on free atoms' orbitals, made orthogonal by Löwdin's method, and our own script averages over energy, so counts and shares are approximate.", "A shell's centre is the mean energy of the middle 80% of its filled states, over all its element's atoms, and its marks are the means around their 10% and 90% points. Its count includes its share of the bonds, so a formally empty shell has one too.", "In our tests against measurement (in arXiv:1505.05245 and arXiv:2007.11150), r²SCAN put the d states of Zn and Cd 1.6 to 3.2 eV too high.", "Energies are from the Fermi level, and states are counted down to −12 eV, or −17 for Ba 5p and Zn 3d. A shell may have gaps between its marks, so its centre is a mean and needn't be a level. Weight in a distant band can pull a mark far out, and the centre too.", "Densities of states are of both spins, and are converged to about 5%, except beside narrow peaks and in dips. Those at the Fermi level are averaged over about 0.1 eV, so beside a steep edge they take in its tail.", "The empty d shell of Ba is projected on for the shares, and not for the counts.", "The d shell of Ba is wide enough to take in part of the neighbours' states, so its weight at the Fermi level can be too high.", "These states are calculated without spin–orbit coupling, which would split Ba 5p and Pt 5d."], "caution": "Some of these results are doubtful; see the notes after them.", "structure": {"cell": {"a": 4.437, "c": 9.171}, "sites": [["Ba", "2a", 0, 0, 0], ["Pt", "2c", "1/3", "2/3", 0.25], ["Zn", "2d", "1/3", "2/3", 0.75]], "relaxed_in": "r²SCAN", "starting_structure": "a calculated one from the Open Quantum Materials Database"}, "values": {"filled_shells": {"Ba 5p": {"electrons_per_atom": 6.0, "centre_eV": -13.88, "lower_mark_eV": -14.1, "upper_mark_eV": -13.7}, "Pt 5d": {"electrons_per_atom": 9.5, "centre_eV": -3.0, "lower_mark_eV": -4.0, "upper_mark_eV": -2.4}, "Zn 3d": {"electrons_per_atom": 10.0, "centre_eV": -7.53, "lower_mark_eV": -7.7, "upper_mark_eV": -7.4}}, "states_at_the_fermi_level_per_eV_per_atom": 0.39, "mean_states_per_eV_per_atom_in_ranges_from_the_fermi_level": {"−1.5 to 0 eV": 0.29, "−0.3 to 0 eV": 0.24, "0 to 0.3 eV": 0.67, "0 to 1.5 eV": 0.82}, "shares_at_the_fermi_level_percent": {"Ba 5d": 39, "Pt 5d": 11, "Zn 3d": 1, "the rest": 49}, "states_at_the_fermi_level_per_eV_per_atom_of_its_element": {"Ba 5d": 0.45, "Pt 5d": 0.13, "Zn 3d": 0.006}}, "ground_state": {"method": "r²SCAN", "program": "our DFT code", "energy_above_hull_meV_per_atom": 0, "magnetic_order": "none"}, "notes_on_the_results": {"notes": ["Within 1.5 eV of the Fermi level the density of states, per eV and atom and averaged over about 0.1 eV, is highest (1.26) at +1.45 eV. Within 1.5 eV of the Fermi level it is lowest (0.14) at −0.35 eV.", "The rest of the states lies in shells that aren't named, such as most elements' outer s, or in no orbital, as between the atoms. At the Fermi level it is so large that the named shells are a poor description. Most metals' empty p shells aren't projected on, so their neighbours' counts and shares take in part of that weight."]}, "run_times": {"this_property": ["Our DFT code, r²SCAN single point with density of states, 2 runs (6 atoms, 324 k-points, 2,023-point k-mesh for the density of states): 25 to 27 s each on 4 vCPUs (AMD EPYC).", "Of these, the runs added for the analysis of the shells (methods run: r²SCAN) used 1.8 vCPU-minutes.", "Of these, the runs added for the analysis of the Fermi level (methods run: r²SCAN) used 1.7 vCPU-minutes.", "A calculation may also rest on runs that weren't added for it."]}}